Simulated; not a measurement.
{"formula": "GdPdGe", "space_group": "Pmmn", "property": "Mössbauer parameters", "of": {"nucleus": "155Gd"}, "method": {"name": "r²SCAN", "program": "dft", "known_error": "In our tests its isomer shifts missed 17 measured ones by 0.02 mm/s on average, of a range of 0.7."}, "notes": ["The parameters are for atoms at rest. Velocities are for the γ ray of 86.5 keV. The coupling is eQVzz, for the ground level's tabulated quadrupole moment Q of +1270 mb (Stone, IAEA, INDC(NDS)-0833, 2021). A site's number counts its element's sites in the structure's order.", "The isomer shift is against a source in SmPd₃, from the density at the nucleus by a straight line that is fitted to the measured shifts of 17 sites. Thirteen of those sites are in closely related silicides, and none is in an oxide. In our tests on three metals, Vzz was 0.4 to 1.6 times the measured one.", "Spin–orbit coupling is left out, which can move the gradients at and beside Gd. In our tests it moved some heavy elements' by next to nothing, and Bi's in Bi₂Se₃ by over half.", "The gradients are those of the magnetic state, whose order, uneven filling of the orbitals or slight distortion can give a site a gradient or an asymmetry that the structure's symmetry forbids.", "The remaining notes are on the crystal's structure and ground state.", "r²SCAN can choose the wrong magnetic order in a metal."], "caution": "The crystal's structure or ground state is in some doubt; see the notes after the results.", "structure": {"origin_choice": 2, "cell": {"a": 4.422, "b": 14.172, "c": 7.597}, "sites": [["Gd", "2a", 0.25, 0.25, 0.2029], ["Gd", "2b", 0.25, 0.75, 0.2105], ["Gd", "4e", 0.25, 0.0019, 0.2852], ["Pd", "4e", 0.25, 0.1411, 0.5759], ["Pd", "4e", 0.25, 0.5961, 0.9181], ["Ge", "4e", 0.25, 0.1058, 0.9079], ["Ge", "4e", 0.25, 0.6542, 0.5902]], "relaxed_in": "r²SCAN", "starting_structure": "a calculated one from the Open Quantum Materials Database"}, "values": {"sites": {"Gd1": {"isomer_shift_mm_per_s": 0.49, "quadrupole_coupling_mm_per_s": 0.97, "Vzz_1e21_V_per_m2": 2.2, "asymmetry": 0.78, "Vzz_axis": "along a"}, "Gd2": {"isomer_shift_mm_per_s": 0.45, "quadrupole_coupling_mm_per_s": 1.42, "Vzz_1e21_V_per_m2": 3.22, "asymmetry": 0.55, "Vzz_axis": "along c"}, "Gd3": {"isomer_shift_mm_per_s": 0.44, "quadrupole_coupling_mm_per_s": 1.59, "Vzz_1e21_V_per_m2": 3.62, "asymmetry": 0.12, "Vzz_axis": "towards a neighbouring Ge"}}, "mean_isomer_shift_mm_per_s": 0.45}, "ground_state": {"method": "r²SCAN", "program": "dft", "energy_above_hull_meV_per_atom": 0, "magnetic_order": "antiferromagnetic", "kind_of_order_is_decided_in_this_method": false}, "notes_on_the_results": {"notes": ["No hyperfine field is given, since in our tests at Eu and Gd its contact part was 3 to 8 times the whole measured field.", "The remaining notes are on the crystal's structure and ground state.", "The magnetic order is undecided, since the lowest states are too close to rank with confidence."]}, "run_times": {"this_property": ["r²SCAN single point with electric field gradients, 2 runs (24 atoms, spin-polarised): 4.1 min (210 k-points) and 11 min (396 k-points) on 16 vCPUs (AMD EPYC)."]}}